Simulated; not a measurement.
{"material": "Pm-3m NiAl(110) on Pm-3m PrHg(110)", "family": "joints between two conductors", "design": {"substrate": "PrHg", "film": "NiAl", "fit": 1}, "method": "One abrupt interface between two stoichiometric slabs in vacuum, at 0 K, with the film strained to the substrate. Indices are on the axes of each space group's standard setting. Each crystal was relaxed beforehand in r²SCAN+rVV10 in VASP. The learned potential PET-MAD ranked its faces and endings, and with D3 chose the arrangement, and but for magnetic metals and some other magnets set the film's thinning and inner displacements and each slab's far face, which DFT holds as they are. r²SCAN+rVV10 in our DFT code (PAW, 480 eV, dipole correction) relaxed up to 6 Å on each side of the interface, and the same atoms of each slab alone, for up to three pairs of endings. The values are those of the pair with the highest work of separation less the cost of its two cuts, which is the potential's less what the bare slabs gain in DFT.", "check_against_measurements": {"summary": "The works were compared with published values for 30 pairs. The 6 pairs of solid elements, whose values rest on estimated surface energies, were 0.27 J/m² off (root mean square), but the 24 of a metal on a carbide, nitride or boride, mostly measured as liquid drops and then raised by 28% (the median by which the solid metals' calculated surface energies exceed their liquids' measured surface tensions), were 1.3 J/m² too high on average, and their differences hardly beat predicting none (1.15 against 1.26 J/m²). The work functions of 41 faces, nearly all of elements, were 0.31 eV off, and 0.11 eV too low on average. Works between other compounds, and the distance, are unchecked. About a fifth of the library was added after this comparison: most of its magnets, ordered alloys and semimetals, every crystal of over 24 atoms, and those with Pr, Nd or a noble gas.", "properties": {"work of separation": {"bar": "missed, with an error in a change of 1.18 J/m², against a bar of 0.45 and 1.44 for predicting no change", "least_change_taken_as_resolved": "1.45 J/m²"}, "contact potential": {"bar": "missed, with an error in a change of 0.41 eV, against a bar of 0.30 and 0.82 for predicting no change", "least_change_taken_as_resolved": "0.45 eV"}}}, "warnings": ["The 4f electrons of Pr are held in the core, as for a trivalent atom, by pslibrary's PAW files with an added f projector that was set by agreement with VASP.", "Nothing tests how far the two crystals would react in time, or whether this interface could be grown. Other faces, endings or oxygen contents can give very different values."], "substrate": {"formula": "PrHg", "space_group": "Pm-3m", "lattice_lengths_A": [3.825, 3.825, 3.825], "face": "(110)", "cells_in_the_ending": 1, "outer_planes_before_relaxing": "PrHg, PrHg at 2.7 Å", "on_the_relaxed_bare_face": "each element's outermost atom lies at a depth of 0.0 Å for Pr and 0.1 Å for Hg", "bare_work_function_eV": 3.37}, "film": {"formula": "NiAl", "space_group": "Pm-3m", "lattice_lengths_A": [2.857, 2.857, 2.857], "face": "(110)", "cells_in_the_ending": 1, "outer_planes_before_relaxing": "NiAl, NiAl at 2.0 Å", "on_the_relaxed_bare_face": "each element's outermost atom lies at a depth of 0.0 Å for Al and 0.2 Å for Ni", "note": "The lattice lengths are the unstrained crystal's, and the bare levels the strained film's.", "bare_work_function_eV": 4.87}, "fit": "11 cells of NiAl(110) on 6 of PrHg(110), with [1-13] along [1-12], in 124.2 Å² and 192 atoms; the film is strained by −1.1% and −1.1% in the plane and +0.8% along its normal", "values": {"work_of_separation_J_per_m2": 2.19, "shortest_distance_across_A": 2.68, "contact_potential_eV": 1.5}, "standard_errors": {}, "definitions": {"work_of_separation_J_per_m2": "The energy to part the interface into two relaxed slabs, with the film still strained.", "shortest_distance_across_A": "The shortest distance between an atom of the substrate and one of the film.", "contact_potential_eV": "The film's work function less the substrate's, on the bare faces that join."}, "search": ["the learned potential PET-MAD, with D3's dispersion, relaxed 32 placings, and has a work of separation of 2.22 J/m² for this one", "PrHg ends, before relaxing and in one cell of its face, in PrHg, PrHg at 2.7 Å", "NiAl ends, before relaxing and in one cell of its face, in NiAl, NiAl at 2.0 Å", "the potential has no spin, and was given La in place of Pr"], "other_endings": [], "bonding": "shortest distance across 2.68 Å (Ni–Hg, the film's atom first); contacts within 1.17 times their covalent radii and 0.7 Å of both atoms' shortest: Ni–Hg 3.2 per nm² at 2.68–2.77 Å, Ni–Pr 6.4 per nm² at 2.75–3.67 Å, Al–Hg 3.2 per nm² at 2.76–2.94 Å, Al–Pr 8.9 per nm² at 2.91–3.45 Å", "structure": {"cell_A": [[7.65, 5.41, 0.0], [-7.65, 10.819, 0.0], [0.0, 0.0, 38.4]], "symbols": "Pr Hg Pr Hg Pr Hg Pr Hg Pr Hg Pr Hg Pr Hg Pr Hg Pr Hg Pr Hg Pr Hg Pr Hg Pr Hg Pr Hg Pr Hg Pr Hg Pr Hg Pr Hg Pr Hg Pr Hg Pr Hg Pr Hg Pr Hg Pr Hg Pr Hg Pr Hg Pr Hg Pr Hg Pr Hg Pr Hg Ni Al Ni Al Ni Al Ni Al Ni Al Ni Al Ni Al Ni Al Ni Al Ni Al Ni Al Ni Al Ni Al Ni Al Ni Al Ni Al Ni Al Ni Al Ni Al Ni Al Ni Al Ni Al Ni Al Ni Al Ni Al Ni Al Ni Al Ni Al Ni Al Ni Al Ni Al Ni Al Ni Al Ni Al Ni Al Ni Al Ni Al Ni Al Ni Al Ni Al Ni Al Ni Al Ni Al Ni Al Ni Al Ni Al Ni Al Ni Al Ni Al Ni Al Ni Al Ni Al Ni Al Ni Al Ni Al Ni Al Ni Al Ni Al Ni Al Ni Al Ni Al Ni Al Ni Al Ni Al Ni Al Ni Al", "substrate_atoms": 60, "positions_from_the_learned_potential_A": [[3.82, 10.8, 7.19], [-1.92, 8.1, 7.38], [-3.82, 8.11, 10.1], [-1.9, 5.41, 9.86], [-3.83, 5.41, 12.82], [-1.91, 8.11, 12.82], [-3.87, 8.16, 15.65], [-1.88, 5.45, 15.49], [-3.65, 5.51, 18.32], [-1.9, 8.22, 18.42], [-3.83, 10.8, 7.19], [-1.92, 13.51, 7.38], [-3.82, 13.52, 10.1], [-1.9, 10.82, 9.86], [-3.83, 10.82, 12.82], [-1.91, 13.52, 12.82], [-3.81, 13.5, 15.66], [-1.88, 10.83, 15.54], [-3.85, 10.85, 18.38], [-1.95, 13.49, 18.57], [-0.0, 16.21, 7.19], [1.91, 2.69, 7.38], [0.0, 2.7, 10.1], [-5.73, 10.82, 9.86], [0.0, 0.0, 12.82], [1.91, 2.7, 12.82], [0.01, 2.73, 15.68], [-5.78, 10.84, 15.52], [7.47, 5.53, 18.46], [1.87, 2.69, 18.45], [-0.0, 5.39, 7.19], [1.91, 8.1, 7.38], [0.0, 8.11, 10.1], [1.92, 5.41, 9.86], [0.0, 5.41, 12.82], [1.91, 8.11, 12.82], [-0.01, 8.15, 15.68], [1.89, 5.43, 15.48], [0.0, 5.46, 18.36], [2.16, 8.15, 18.27], [-0.0, 10.8, 7.19], [1.91, 13.51, 7.38], [0.0, 13.52, 10.1], [1.92, 10.82, 9.86], [0.0, 10.82, 12.82], [-5.74, 8.11, 12.82], [-0.02, 13.52, 15.8], [1.91, 10.85, 15.53], [0.18, 10.72, 18.54], [-5.73, 8.21, 18.54], [3.82, 5.39, 7.19], [5.73, 8.1, 7.38], [3.83, 8.11, 10.1], [5.75, 5.41, 9.86], [3.83, 5.41, 12.82], [5.74, 8.11, 12.82], [3.83, 8.14, 15.49], [5.75, 5.41, 15.51], [3.7, 5.32, 18.27], [5.51, 8.09, 18.26], [-2.81, 8.78, 31.06], [-1.77, 6.57, 31.21], [-1.07, 7.8, 29.07], [-3.51, 7.55, 29.13], [-2.81, 8.78, 27.09], [-1.77, 6.57, 27.08], [-1.07, 7.79, 25.07], [-3.51, 7.55, 25.07], [-2.83, 8.77, 23.03], [-1.78, 6.57, 23.04], [-1.08, 7.77, 20.98], [-3.54, 7.57, 20.95], [-6.29, 10.75, 31.06], [-5.24, 8.54, 31.21], [-4.55, 9.76, 29.07], [0.67, 14.93, 29.13], [-6.29, 10.75, 27.09], [-5.24, 8.53, 27.08], [-4.55, 9.76, 25.05], [0.67, 14.93, 25.07], [-6.28, 10.75, 23.08], [-5.25, 8.52, 23.01], [-4.56, 9.78, 20.99], [0.69, 14.9, 21.06], [-0.72, 4.35, 31.06], [0.32, 2.14, 31.21], [1.01, 3.37, 29.07], [-1.42, 3.12, 29.13], [-0.72, 4.35, 27.09], [0.32, 2.14, 27.08], [1.02, 3.38, 25.06], [-1.43, 3.12, 25.08], [-0.75, 4.33, 23.11], [0.35, 2.17, 23.03], [1.03, 3.42, 20.98], [-1.38, 3.17, 20.91], [-4.2, 6.32, 31.06], [4.49, 9.52, 31.21], [-2.46, 5.34, 29.07], [2.75, 10.5, 29.13], [-4.2, 6.32, 27.09], [4.49, 9.52, 27.08], [-2.47, 5.33, 25.05], [2.75, 10.5, 25.06], [-4.2, 6.31, 23.06], [4.48, 9.5, 22.96], [-2.45, 5.37, 20.98], [2.7, 10.46, 21.07], [-0.03, 13.7, 31.06], [1.01, 11.49, 31.21], [1.71, 12.71, 29.07], [-0.72, 12.47, 29.13], [-0.03, 13.7, 27.09], [1.02, 11.48, 27.08], [1.71, 12.72, 25.07], [-0.73, 12.47, 25.07], [-0.04, 13.7, 23.06], [1.01, 11.49, 23.08], [1.68, 12.62, 21.02], [-0.75, 12.49, 21.04], [5.54, 7.3, 31.06], [6.58, 5.09, 31.21], [-0.38, 0.91, 29.07], [4.84, 6.08, 29.13], [5.54, 7.3, 27.09], [6.58, 5.09, 27.08], [-0.36, 0.91, 25.06], [4.85, 6.08, 25.06], [5.55, 7.33, 23.04], [6.58, 5.09, 23.05], [-0.35, 0.93, 21.11], [4.89, 6.13, 21.02], [2.06, 9.27, 31.06], [3.1, 7.06, 31.21], [3.8, 8.29, 29.07], [1.36, 8.04, 29.13], [2.06, 9.27, 27.09], [3.1, 7.06, 27.08], [3.8, 8.29, 25.02], [1.37, 8.05, 25.09], [2.03, 9.25, 23.07], [3.11, 7.08, 22.95], [3.8, 8.3, 20.79], [1.31, 8.03, 20.93], [-1.42, 11.24, 31.06], [-0.38, 9.03, 31.21], [0.32, 10.25, 29.07], [-2.12, 10.01, 29.13], [-1.42, 11.24, 27.09], [-0.38, 9.02, 27.08], [0.31, 10.26, 25.08], [-2.13, 10.0, 25.07], [-1.43, 11.23, 23.08], [-0.41, 9.0, 23.06], [0.28, 10.25, 21.17], [-2.1, 10.0, 21.0], [4.14, 4.85, 31.06], [-2.46, 13.45, 31.21], [-1.77, 14.68, 29.07], [3.45, 3.62, 29.13], [4.15, 4.84, 27.09], [-2.46, 13.45, 27.08], [-1.77, 14.68, 25.06], [3.45, 3.62, 25.06], [4.15, 4.86, 23.05], [-2.46, 13.46, 23.0], [-1.74, 14.77, 20.98], [3.48, 3.61, 20.99], [0.67, 6.81, 31.06], [1.71, 4.6, 31.21], [2.41, 5.83, 29.07], [-0.03, 5.58, 29.13], [0.67, 6.81, 27.09], [1.71, 4.6, 27.08], [2.42, 5.84, 25.05], [-0.03, 5.58, 25.07], [0.7, 6.84, 23.11], [1.73, 4.6, 23.03], [2.4, 5.82, 20.95], [-0.03, 5.6, 21.25], [2.75, 2.39, 31.06], [-3.85, 10.99, 31.21], [-3.16, 12.22, 29.07], [-5.59, 11.98, 29.13], [2.75, 2.39, 27.09], [-3.85, 10.99, 27.08], [-3.15, 12.22, 25.04], [-5.58, 11.98, 25.07], [2.77, 2.39, 23.02], [-3.86, 10.99, 23.01], [-3.16, 12.19, 20.98], [-5.61, 11.98, 20.97]], "relaxed_positions_A": [[3.82, 10.8, 7.19], [-1.92, 8.1, 7.38], [-3.82, 8.11, 10.1], [-1.9, 5.41, 9.86], [-3.83, 5.41, 12.82], [-1.91, 8.11, 12.82], [-3.86, 8.16, 15.6], [-1.9, 5.45, 15.42], [-3.72, 5.53, 18.2], [-1.91, 8.22, 18.35], [-3.83, 10.8, 7.19], [-1.92, 13.51, 7.38], [-3.82, 13.52, 10.1], [-1.9, 10.82, 9.86], [-3.83, 10.82, 12.82], [-1.91, 13.52, 12.82], [-3.8, 13.51, 15.59], [-1.88, 10.84, 15.46], [-3.84, 10.85, 18.27], [-1.95, 13.5, 18.48], [-0.0, 16.21, 7.19], [1.91, 2.69, 7.38], [0.0, 2.7, 10.1], [-5.73, 10.82, 9.86], [0.0, 0.0, 12.82], [1.91, 2.7, 12.82], [0.01, 2.73, 15.58], [-5.77, 10.83, 15.45], [7.51, 5.61, 18.35], [1.9, 2.71, 18.36], [-0.0, 5.39, 7.19], [1.91, 8.1, 7.38], [0.0, 8.11, 10.1], [1.92, 5.41, 9.86], [0.0, 5.41, 12.82], [1.91, 8.11, 12.82], [0.0, 8.15, 15.6], [1.91, 5.43, 15.42], [0.01, 5.45, 18.23], [2.16, 8.12, 18.2], [-0.0, 10.8, 7.19], [1.91, 13.51, 7.38], [0.0, 13.52, 10.1], [1.92, 10.82, 9.86], [0.0, 10.82, 12.82], [-5.74, 8.11, 12.82], [-0.02, 13.54, 15.73], [1.89, 10.86, 15.46], [0.16, 10.69, 18.39], [-5.73, 8.24, 18.47], [3.82, 5.39, 7.19], [5.73, 8.1, 7.38], [3.83, 8.11, 10.1], [5.75, 5.41, 9.86], [3.83, 5.41, 12.82], [5.74, 8.11, 12.82], [3.83, 8.15, 15.46], [5.76, 5.42, 15.44], [3.75, 5.35, 18.17], [5.52, 8.15, 18.18], [-2.81, 8.77, 31.01], [-1.77, 6.56, 31.16], [-1.07, 7.79, 29.02], [-3.51, 7.55, 29.07], [-2.81, 8.77, 27.03], [-1.77, 6.56, 27.03], [-1.07, 7.78, 25.01], [-3.51, 7.54, 24.99], [-2.83, 8.76, 22.92], [-1.78, 6.56, 22.96], [-1.08, 7.75, 20.92], [-3.54, 7.56, 20.83], [-6.29, 10.74, 31.01], [-5.25, 8.53, 31.16], [-4.55, 9.76, 29.02], [0.66, 14.92, 29.07], [-6.29, 10.74, 27.03], [-5.25, 8.53, 27.03], [-4.55, 9.76, 24.98], [0.67, 14.92, 24.99], [-6.29, 10.75, 22.98], [-5.25, 8.52, 22.94], [-4.57, 9.78, 20.92], [0.68, 14.89, 20.96], [-0.73, 4.35, 31.01], [0.32, 2.14, 31.16], [1.01, 3.36, 29.02], [-1.42, 3.12, 29.07], [-0.73, 4.35, 27.03], [0.32, 2.13, 27.03], [1.01, 3.37, 24.99], [-1.43, 3.11, 25.01], [-0.75, 4.32, 23.01], [0.34, 2.16, 22.96], [1.03, 3.4, 20.9], [-1.38, 3.15, 20.82], [-4.2, 6.32, 31.01], [4.49, 9.51, 31.16], [-2.47, 5.33, 29.02], [2.75, 10.5, 29.07], [-4.2, 6.31, 27.03], [4.49, 9.51, 27.03], [-2.48, 5.32, 24.97], [2.75, 10.49, 24.99], [-4.19, 6.31, 22.96], [4.48, 9.49, 22.87], [-2.47, 5.36, 20.9], [2.71, 10.45, 20.97], [-0.03, 13.69, 31.01], [1.01, 11.48, 31.16], [1.71, 12.71, 29.02], [-0.73, 12.46, 29.07], [-0.03, 13.69, 27.03], [1.01, 11.48, 27.03], [1.72, 12.72, 25.01], [-0.73, 12.47, 25.0], [-0.04, 13.69, 22.96], [1.02, 11.49, 23.0], [1.69, 12.63, 20.93], [-0.74, 12.48, 20.93], [5.53, 7.3, 31.01], [6.58, 5.09, 31.16], [-0.38, 0.91, 29.02], [4.84, 6.07, 29.07], [5.53, 7.3, 27.03], [6.58, 5.09, 27.03], [-0.36, 0.9, 24.99], [4.84, 6.07, 24.99], [5.55, 7.31, 22.96], [6.57, 5.07, 22.98], [-0.37, 0.91, 21.06], [4.88, 6.11, 20.94], [2.06, 9.27, 31.01], [3.1, 7.06, 31.16], [3.79, 8.28, 29.02], [1.36, 8.04, 29.07], [2.06, 9.27, 27.03], [3.1, 7.05, 27.03], [3.79, 8.28, 24.94], [1.37, 8.04, 25.02], [2.03, 9.25, 22.98], [3.12, 7.07, 22.86], [3.79, 8.29, 20.72], [1.32, 8.02, 20.83], [-1.42, 11.23, 31.01], [-0.38, 9.02, 31.16], [0.32, 10.25, 29.02], [-2.12, 10.0, 29.07], [-1.42, 11.23, 27.03], [-0.38, 9.02, 27.03], [0.31, 10.25, 25.0], [-2.13, 9.99, 24.99], [-1.42, 11.22, 22.99], [-0.41, 8.99, 22.98], [0.3, 10.25, 21.11], [-2.09, 9.98, 20.88], [4.14, 4.84, 31.01], [-2.46, 13.45, 31.16], [-1.77, 14.68, 29.02], [3.45, 3.61, 29.07], [4.14, 4.84, 27.03], [-2.46, 13.45, 27.03], [-1.78, 14.67, 25.0], [3.45, 3.61, 24.98], [4.14, 4.85, 22.96], [-2.46, 13.45, 22.92], [-1.75, 14.75, 20.89], [3.47, 3.59, 20.87], [0.66, 6.81, 31.01], [1.71, 4.6, 31.16], [2.4, 5.82, 29.02], [-0.03, 5.58, 29.07], [0.67, 6.81, 27.03], [1.71, 4.59, 27.03], [2.42, 5.83, 24.96], [-0.03, 5.58, 25.0], [0.7, 6.84, 23.01], [1.72, 4.59, 22.94], [2.41, 5.81, 20.86], [-0.03, 5.58, 21.13], [2.75, 2.38, 31.01], [-3.86, 10.99, 31.16], [-3.16, 12.22, 29.02], [-5.6, 11.97, 29.07], [2.75, 2.38, 27.03], [-3.86, 10.99, 27.03], [-3.16, 12.22, 24.97], [-5.58, 11.98, 24.99], [2.76, 2.39, 22.92], [-3.85, 10.99, 22.91], [-3.15, 12.18, 20.89], [-5.61, 11.97, 20.86]], "largest_force_eV_per_A": 0.039}, "run_times": ["structure search with the learned potential PET-MAD and D3 (192 atoms): 309 s on 16 vCPUs (AMD EPYC).", "r²SCAN+rVV10 relaxation of a slab in our DFT code, 3 runs (60 to 192 atoms): 114 to 734 s each on 16 vCPUs (AMD EPYC).", "r²SCAN+rVV10 single point of a slab in our DFT code (192 atoms): 392 s on 60 vCPUs (Intel Xeon).", "r²SCAN+rVV10 single point of a slab in our DFT code, 2 runs (60 to 132 atoms): 114 to 165 s each on 16 vCPUs (AMD EPYC)."]}